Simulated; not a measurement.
{"formula": "DyAlGe", "space_group": "Cmcm", "property": "Bader charges", "method": {"name": "r²SCAN, with Bader's analysis of the density", "program": "our DFT code", "known_error": "In our tests on ten compounds of lanthanides with 4f in the core, our DFT code's charge on the lanthanide was 0.03 to 0.08 e higher than VASP's, and no other element's differed by more."}, "notes": ["A Bader charge is not an oxidation state: in a salt it's usually smaller, and in an alloy it also counts how the atoms share the space.", "Our own script averages the atoms' charges, and gives any maximum of the density on a bond between two like atoms of a non-metal or metalloid to those atoms.", "Electrons between the atoms, as in an electride, count as an atom's unless the density has a maximum there.", "The remaining notes are on the crystal's structure and ground state.", "Dy is calculated as trivalent, with its 4f electrons held in the core, so their moment and levels are left out. Its PAW file is pslibrary's, regenerated with an added f projector that was set by agreement with VASP."], "caution": "The crystal's structure or ground state is in some doubt; see the notes after the results.", "values": {"mean_charges_e": {"Dy": 1.44, "Al": 0.59, "Ge": -2.03}, "mean_basin_volumes_Å3": {"Dy": 17.4, "Al": 15.1, "Ge": 27.8}}, "structure": {"cell": {"a": 4.031, "b": 10.427, "c": 5.734}, "sites": [["Dy", "4c", 0, 0.3106, 0.25], ["Al", "4a", 0, 0, 0], ["Ge", "4c", 0, 0.6061, 0.25]], "relaxed_in": "r²SCAN", "starting_structure": "a calculated one from the Materials Project"}, "ground_state": {"method": "r²SCAN", "program": "our DFT code", "energy_above_hull_meV_per_atom": 0, "magnetic_order_without_4f_moments": "none"}, "notes_on_the_results": {"notes": ["The remaining notes are on the crystal's structure and ground state.", "Learned potentials relaxed some other structures of this formula and put them higher, and DFT didn't calculate them, so one may still be lower."]}, "run_times": {"this_property": ["Our DFT code, r²SCAN single point with Bader charges (6 atoms, 768 k-points): 15 s on 4 vCPUs (AMD EPYC)."]}}